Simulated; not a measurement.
{"formula": "Na2AgPaTe4", "space_group": "P2/m", "property": "effective masses", "method": {"name": "r²SCAN+rVV10 without spin–orbit coupling or phonons, as the bare bands' conductivity masses, averaged over each edge's carriers at 300 K", "program": "The DFT code and BoltzTraP2 26.3.1"}, "notes": ["A carrier's mass is the harmonic mean over directions.", "The distance to the next band is the least at one k-point, among the states within 0.1 eV of the edge.", "Values are capped at 50 mₑ. A heavier mass is only rough, and the interpolation's noise can make it far too light.", "In reality an actinide's 5f bands are much changed by spin–orbit coupling and by correlation, which are left out, so the figures for any edge that is made of them are only a rough guide.", "Coordinates of k are in the reciprocal axes of the conventional cell.", "The remaining notes are on the crystal's structure and ground state.", "Few compounds of Pa have been made, so a missing competing phase is likelier than usual.", "The ground state's two gaps alone don't show whether spin–orbit coupling has inverted the bands.", "r²SCAN+rVV10 puts Cu's and Ag's filled d levels too high, so such a compound's gap is typically 0.6 to 1.1 eV too narrow, and can close.", "With spin–orbit coupling a gap in r²SCAN+rVV10 is usually too narrow, unless the bands are inverted, so it needn't be nearer the real one than the gap without."], "caution": "Some of these results are doubtful; see the notes after them.", "values": {"electron_mass_mₑ": 11, "electron_masses_by_direction_mₑ": {"along b": 5.3, "at 5° from [101]": 13, "along [10−1]": "over 50"}, "electron_density_of_states_mass_mₑ": 10, "effective_density_of_conduction_states_at_300_K_per_cm3": 8.3e+20, "conduction_bottom_at": "zone-boundary point k = (0.5, 0.5, −0.5)", "distance_to_the_next_conduction_band_eV": 0.05, "hole_mass_mₑ": 0.69, "hole_masses_by_direction_mₑ": {"at 16° from a": 0.39, "along b": 0.85, "at 16° from the normal to the ab plane": 1.6}, "hole_density_of_states_mass_mₑ": 2.2, "effective_density_of_valence_states_at_300_K_per_cm3": 8e+19, "valence_top_at": "Γ", "distance_to_the_next_valence_band_eV": 0.23}, "structure": {"cell": {"a": 7.335, "b": 4.441, "c": 7.801, "beta": 109.01}, "sites": [["Na", "1a", 0, 0, 0], ["Na", "1e", 0.5, 0.5, 0], ["Ag", "1f", 0, 0.5, 0.5], ["Pa", "1g", 0.5, 0, 0.5], ["Te", "2m", 0.2474, 0, 0.7262], ["Te", "2n", 0.2594, 0.5, 0.2652]], "relaxed_in": "r²SCAN+rVV10", "starting_structure": "a calculated one from the Alexandria database"}, "ground_state": {"method": "r²SCAN+rVV10", "program": "dft", "energy_above_hull_meV_per_atom": 64, "magnetic_order": "none"}, "notes_on_the_results": {"notes": ["Electrons, whose edge lies at the zone-boundary point k = (0.5, 0.5, −0.5): 5.26 mₑ along b, 13.0 at 5° from [101] and 65 along [10−1], with a harmonic mean of 10.6. Their density-of-states mass, with all bands and valleys, is 10.3 mₑ. At the edge's own wavevector, the next band lies 0.11 eV higher. Among the states within 0.1 eV of the edge, that vertical distance falls to about 0.05 eV.", "HSE06 puts the conduction bottom near k = (0.5, 0.33, −0.5), so the electrons' masses may differ from these.", "The gap of these bands, 0.31 eV, is well under HSE06's with spin–orbit coupling, 0.79, so their edges may be other states than the real ones, or have other shapes."], "on_the_method": {"known_error": "We have no test on bands as narrow as its electrons', whose masses depend strongly on the functional, and whose real carriers often hop as small polarons."}}, "run_times": {"this_property": ["r²SCAN+rVV10 single point with band energies, 5 runs (8 atoms, 96 k-points): from 7 s (bands at 72 k-points) to 22 s (bands at 296 k-points) on 16 vCPUs (Intel Xeon), summing to 77 s.", "BoltzTraP2, band interpolation and Boltzmann transport (8 atoms, 6 bands, 598 irreducible k-points): 9 s on 4 vCPUs (Intel Xeon).", "Together these used 21 vCPU-minutes."]}}